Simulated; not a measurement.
{"formula": "Pd6GaSn", "space_group": "P4/mmm", "property": "electric field gradients and quadrupole couplings", "method": {"name": "r²SCAN", "program": "our DFT code", "known_error": "In our tests on 74 crystals, 83 quadrupole couplings of various elements lay typically 10% from the measured ones, and within 25% four times in five, though small ones can be far off."}, "notes": ["The gradients are for atoms at rest. Vzz is the tensor's principal value of largest size. A coupling is the size of eQVzz/h, for the isotope's tabulated quadrupole moment Q (Stone, IAEA, INDC(NDS)-0833, 2021). A site's number counts its element's sites in the structure's order.", "Spin–orbit coupling is left out, which can move the gradients at and beside Sn. In our tests it moved some heavy elements' by next to nothing, and Bi's in Bi₂Se₃ by over half."], "caution": "Some of these results are doubtful; see the notes after them.", "structure": {"cell": {"a": 3.966, "c": 7.805}, "sites": [["Pd", "1a", 0, 0, 0], ["Pd", "1b", 0, 0, 0.5], ["Pd", "4i", 0, 0.5, 0.2415], ["Ga", "1c", 0.5, 0.5, 0], ["Sn", "1d", 0.5, 0.5, 0.5]], "relaxed_in": "r²SCAN", "starting_structure": "a calculated one from the Alexandria database"}, "values": {"sites": {"Pd1": {"Vzz_1e21_V_per_m2": -4.83, "asymmetry": 0.0, "isotope": "105Pd", "quadrupole_coupling_size_MHz": 77.1, "highest_NQR_line_MHz": 23.1}, "Pd2": {"Vzz_1e21_V_per_m2": -7.31, "asymmetry": 0.0, "isotope": "105Pd", "quadrupole_coupling_size_MHz": 117, "highest_NQR_line_MHz": 35.0}, "Pd3": {"Vzz_1e21_V_per_m2": -6.6, "asymmetry": 0.12, "isotope": "105Pd", "quadrupole_coupling_size_MHz": 105, "highest_NQR_line_MHz": 31.5}, "Ga": {"Vzz_1e21_V_per_m2": 0.0}, "Sn": {"Vzz_1e21_V_per_m2": 0.55, "asymmetry": 0.0}}}, "ground_state": {"method": "r²SCAN", "program": "our DFT code", "energy_above_hull_meV_per_atom": 37, "magnetic_order": "none"}, "notes_on_the_results": {"notes": ["At Ga, Vzz is under 0.005 in size, and is counted as zero.", "The gradient at Pd1, Pd2 and Pd3 is what is left of large parts that cancel. In our repeats of gradients over 0.3 × 10²¹ V/m² that passed our other checks, our DFT code's and VASP's sizes differed by over a quarter at 3 of 36 sites of Pd and 12 of 55 of Pt.", "At Pd1, Pd2, Pd3 and Sn, a coarser mesh of k-points may change the gradient by up to a quarter, or by 0.04 × 10²¹ V/m² where it is small."]}, "run_times": {"this_property": ["Our DFT code, r²SCAN single point with electric field gradients (8 atoms, 3,150 k-points): 17 s on 16 vCPUs (AMD EPYC).", "Our DFT code, r²SCAN single point with electric field gradients (8 atoms, 1,536 k-points): 39 s on 4 vCPUs (AMD EPYC).", "Together these used 7.1 vCPU-minutes."]}}